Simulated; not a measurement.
{"fragment": "NH3", "formula": "H3N", "face": "CsCl-type RuSi(110)", "about": "Part of a network of reactions for the thermal atomic layer deposition of RuSi on itself. The slab was cut from the crystal at rev-vdW-DF2's lattice (a = 2.931 Å), and is 6.3 Å thick, with its lowest 50% of atoms held and Ru and Si outermost. In rev-vdW-DF2 it had the lowest surface energy of 8 endings of 5 low-index faces that aren't polar, each in its smallest cell, at chemical potentials midway between those of the film's equilibria with its two neighbouring solids. In rev-vdW-DF2's tests of this slab with Cl, CO and an adatom, a finer k-mesh than the energies' moved an energy of adsorption by up to 0.03 eV (1.5%), a wider cell (where the site was the same) by 0.02 eV (1.1%), and more held layers by 0.04 eV (2.2%), where the percentages are of those energies' mean size. The film is taken to be this form of the crystal, though it may grow in another, or be amorphous.", "method": "Plane-wave PAW DFT. rev-vdW-DF2 made the structures and vibrations, from starts that learned potentials proposed, and r²SCAN+rVV10, optB88-vdW and RPBE are single points on those structures. optB88-vdW is close kin to rev-vdW-DF2, so their agreement shows little, and RPBE has no dispersion, so it binds large fragments too weakly. A star marks what is adsorbed. Each fragment is alone in its cell on a clean face, where a film that grows is crowded and rough. Energies are electronic, with no zero-point energy unless they say so. The slab is Ru32Si32, with its lowest 32 atoms held, in a cell of 0.97 nm² by 22.5 Å, with a dipole correction. Its k-mesh is 2×2 shifted for structures and 3×3 for energies, which are extrapolated from a Gaussian smearing of 0.2 eV. Each energy had a search for lower electronic states. rev-vdW-DF2's also tested for a magnet, and the other methods have spin only where it found one. Free molecules and solids were relaxed in rev-vdW-DF2 too, in cells and meshes of their own, and each method has one cutoff for them and the slab. Atoms count as bonded within 1.22 times the sum of their covalent radii plus 0.1 Å, and hollows of different stacking aren't told apart. Wavenumbers are with the slab held still, so by the reduced mass the stretch of a bond to one of its atoms is too low, by up to about half where that atom is much the lighter.", "search": "The learned potential PET-MAD relaxed 32 starts, which were made by docking it at random sites. It then tried 16 changes to the lowest. Another learned potential relaxed 96 more starts. DFT relaxed 2 of the proposed structures.", "known_errors": ["Against 9 binding energies of H, O and small molecules on Ru, Rh and Ir, derived from measurements, the mean absolute error was 0.33 eV (29% of the mean size) in rev-vdW-DF2, 0.49 (43%) in r²SCAN+rVV10, 0.33 (29%) in optB88-vdW and 0.29 (25%) in RPBE. In rev-vdW-DF2, all of them were too strong. RPBE's error is mostly that of NH₃ and two alkanes, which it binds too weakly or not at all. In rev-vdW-DF2, 7 differences between them of over 0.2 eV (0.61 on average) were 25% off, and 100% had the right sign. So rev-vdW-DF2 missed our pass mark (0.2 eV and 25%, with differences under 50% off and 85% right in sign). Trends between faces are barely tested. No measured case had a halogen, a precursor or a large ligand, or was on Mo or a compound.", "A random 75 early fragments were searched again, about three times as hard and from another seed. In rev-vdW-DF2 that found a state over 0.1 eV lower (3% of a mean formation energy) in 6 of them, by at most 0.8 eV. The larger ones among them had had about 50 to 65 starts on PET-MAD, where later ones have 112."], "adsorption_energy_eV": {"reaction": "NH3(g) → NH3*", "rev-vdW-DF2": -0.99, "r²SCAN+rVV10": -1.1, "optB88-vdW": -0.96, "RPBE": -0.51, "range": "0.59 eV, 66% of their mean size (0.14 eV without RPBE)", "signs": "agree"}, "desorption": {"about": "Whole, by detailed balance with an ideal gas, assuming that every collision sticks with no barrier, on 15 sites a nm². It may react sooner. The adsorbate's atoms vibrate harmonically on a rigid slab, with imaginary modes and those under 50 cm⁻¹ raised to that, which understates the entropy of what is loosely bound.", "°C": [200, 300, 400], "rev-vdW-DF2_zero_point_change_on_adsorbing_eV": 0.11, "free_energy_of_adsorption_at_10_Pa_eV": {"rev-vdW-DF2": [0.14, 0.36, 0.57], "r²SCAN+rVV10": [0.03, 0.25, 0.46], "optB88-vdW": [0.17, 0.39, 0.6], "RPBE": [0.62, 0.84, 1.05]}, "log10_rate_constant_per_s": {"rev-vdW-DF2": [5.8, 7.4, 8.5], "r²SCAN+rVV10": [4.6, 6.4, 7.7], "optB88-vdW": [6.1, 7.6, 8.7], "RPBE": [10.9, 11.6, 12.1], "range": [6.3, 5.2, 4.4], "range_without_RPBE": [1.5, 1.2, 1.0]}}, "in_rev-vdW-DF2": {"bonded": "N to 1 Ru", "bonds_to_the_slab_Å": {"N1–Ru(s)": [2.23]}, "own_bonds_Å": {"N1–H2": 1.02, "N1–H3": 1.02, "N1–H4": 1.02}, "bader_charge_e": 0.14, "bader_charges_e": {"N1": -1.0, "H2": 0.38, "H3": 0.38, "H4": 0.38}, "work_function_eV": {"clean": 5.14, "with_it": 4.19}, "d_band_centre_of_the_bonded_atoms_when_clean_eV": -1.33, "largest_move_of_a_slab_atom_Å": 0.12, "wavenumbers_cm-1": "44 113 127 329 605 611 1164 1590 1593 3330 3439 3447", "poses_and_their_eV_above_it_on_the_structures_mesh": [["N to 1 Ru", 0.0], ["N to 1 Si", 0.45]], "structure_Å": "N1 0.00 0.00 2.20; H2 -0.66 -0.71 2.53; H3 0.93 -0.23 2.57; H4 -0.29 0.90 2.59; Ru(s) 0.00 0.04 -0.03"}, "run_times": ["a search for a fragment's poses with the learned potential PET-MAD (68 atoms): 48 s on 16 vCPUs (AMD EPYC).", "relaxations with a learned potential, and not DFT (68 atoms): 6 s on one shared H100.", "rev-vdW-DF2 relaxation of a slab, 3 runs (64 to 68 atoms): 22 to 136 s each on 16 vCPUs (AMD EPYC).", "rev-vdW-DF2 single point on a slab, with a search for lower electronic states, 3 runs (64 to 68 atoms): 13 to 137 s each on 16 vCPUs (AMD EPYC).", "r²SCAN+rVV10 single point on a slab, with a search for lower electronic states, 2 runs (64 to 68 atoms): 57 to 60 s each on 16 vCPUs (AMD EPYC).", "optB88-vdW single point on a slab, with a search for lower electronic states, 2 runs (64 to 68 atoms): 25 to 100 s each on 16 vCPUs (AMD EPYC, Intel Xeon).", "RPBE single point on a slab, with a search for lower electronic states, 2 runs (64 to 68 atoms): 15 to 20 s each on 16 vCPUs (AMD EPYC).", "rev-vdW-DF2 force constants of an adsorbate by finite differences in the DFT code (68 atoms): 245 s on 16 vCPUs (AMD EPYC)."]}